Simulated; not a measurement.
{"formula": "Sc3CuC2", "space_group": "P6_3/mmc", "property": "plasma frequency and Fermi velocity", "method": {"name": "r²SCAN", "program": "The DFT code and BoltzTraP2 26.3.1", "known_error": "In our tests on 28 metals, its plasma frequencies missed the measured ones by 13% in the median and were mostly too high, most of all in the magnets Fe and FeSn, at 1.7 and 2.6 times the measured."}, "notes": ["BoltzTraP2 interpolated the bands from 588 irreducible k-points. The sums over the Fermi surface are at 300 K, without spin–orbit coupling. The plasma frequency is Drude's, unscreened. All electrons are taken to have one mean free path λ, which isn't calculated. Correlations that make electrons heavier are left out."], "caution": "Some of these results are doubtful; see the notes after them.", "structure": {"cell": {"a": 3.36, "c": 18.651}, "sites": [["Sc", "2a", 0, 0, 0], ["Sc", "4f", "1/3", "2/3", 0.1335], ["Cu", "2b", 0, 0, 0.25], ["C", "4f", "1/3", "2/3", 0.5773]], "relaxed_in": "r²SCAN", "starting_structure": "a calculated one from the Open Quantum Materials Database"}, "values": {"plasma_frequency_eV": 0.42, "rms_fermi_velocity_1e5_m_per_s": 1.82, "resistivity_times_mean_free_path_1e-16_ohm_m2": 646, "lowest_plasma_frequency_eV": 0.22, "highest_plasma_frequency_eV": 0.5, "resistivity_times_mean_free_path_along_best_axis_1e-16_ohm_m2": 500, "resistivity_times_mean_free_path_along_worst_axis_1e-16_ohm_m2": null}, "ground_state": {"method": "r²SCAN", "program": "dft", "energy_above_hull_meV_per_atom": 127, "magnetic_order": "none"}, "notes_on_the_results": {"notes": ["The plasma frequency is 0.50 eV in the ab plane and 0.22 along c, with a root mean square of 0.42. On their own k-mesh, these sums have 0.032 states per eV and atom at the Fermi level.", "The resistivity times λ is 500 × 10⁻¹⁶ Ω m² in the ab plane and 1600 along c, with a harmonic mean of 646. A product of over 999 isn't given as a value, since it is only rough, and the k-mesh's noise can make it far too low.", "In this method it has few carriers, whose number rests on a slight overlap of the bands, so these figures are only rough.", "The remaining notes are on the crystal's structure and ground state.", "The ground state's bands, in r²SCAN, touch or overlap only slightly, and that functional can close a real gap."]}, "run_times": {"this_property": ["r²SCAN single point with band energies (12 atoms, 162 k-points, bands at 48 k-points): 18 s on 4 vCPUs (Intel Xeon).", "r²SCAN single point with band energies, 6 runs (12 atoms, 162 k-points): from 7 s (bands at 126 k-points) to 13 s (bands at 588 k-points) on 16 vCPUs (AMD EPYC), summing to 53 s.", "BoltzTraP2, band interpolation and Boltzmann transport, 4 runs (12 atoms, 6 bands): from 3 s (48 irreducible k-points) to 6 s (588 irreducible k-points) on 4 vCPUs (AMD EPYC), summing to 16 s.", "Together these used 16 vCPU-minutes."]}}